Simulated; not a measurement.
{"formula": "ScSI", "space_group": "Pmmn", "property": "relaxed structure and formation energy", "method": {"name": "r²SCAN+rVV10", "program": "dft", "known_error": "On layered crystals in our tests, it missed measured formation enthalpies by 0.08 eV per atom and volumes by 1.9% on average. Its competing phases and elements may have used any of our builds. Put on one zero, their energies agreed within 0.13 meV per atom in nine of ten, but about one magnetic run in fifty ended in another state."}, "notes": ["The values with spin–orbit coupling rest on a further run, with no atom moved. All the others leave it out.", "The hull is built from a list of measured and predicted phases of these elements, in the same method. Most of those were relaxed by a learned potential and then loosely by DFT, which in a few left the potential's cell as it was.", "In our tests the cohesive energies of 22 transition metals missed by 0.4 eV per atom on average, and a compound carries its elements' errors in proportion.", "Our list of phases has no other structure of this formula, so none was compared.", "The gap in r²SCAN+rVV10 is typically 20 to 30% too narrow, by our tests.", "With spin–orbit coupling a gap in r²SCAN+rVV10 is usually too narrow, so it needn't be nearer the real one than the gap without."], "structure": {"origin_choice": 2, "cell": {"a": 3.901, "b": 5.07, "c": 8.939}, "sites": [["Sc", "2a", 0.25, 0.25, 0.1122], ["S", "2b", 0.25, 0.75, 0.0767], ["I", "2b", 0.25, 0.75, 0.6512]], "relaxed_in": "r²SCAN+rVV10", "before_relaxation": {"source": "a calculated one, made by putting other elements into a structure from the Materials Project or the Crystallography Open Database and relaxing it with the learned potential PET-OMat", "space_group": "Pmmn", "origin_choice": 2, "cell": {"a": 3.927, "b": 5.105, "c": 10.147}, "sites": [["Sc", "2a", 0.25, 0.25, 0.0992], ["S", "2b", 0.25, 0.75, 0.0671], ["I", "2b", 0.25, 0.75, 0.6909]]}}, "values": {"formation_energy_eV_per_atom": -1.88, "energy_above_hull_meV_per_atom": 0, "cohesive_energy_eV_per_atom": 4.79, "band_gap_eV": 1.99, "gap_is_direct": false, "least_direct_gap_eV": 2.04, "density_g_per_cm3": 3.83, "volume_Å3_per_atom": 29.47, "magnetic_order": "none", "formation_energy_with_spin_orbit_eV_per_atom": -1.872, "band_gap_with_spin_orbit_eV": 1.84, "least_direct_gap_with_spin_orbit_eV": 1.89, "dimensions_of_bonding": 2, "is_polar": false, "nearest_neighbours_Å": {"Sc–S": 2.55, "Sc–I": 2.88}, "neighbours": {"Sc": "4 S (2 at 2.55 and 2 at 2.58 Å) and 2 I at 2.88 Å [ScS₄I₂ octahedron, angles 85 to 98°]", "S": "4 Sc (2 at 2.55 and 2 at 2.58 Å)", "I": "2 Sc at 2.88 Å (85° apart)"}, "shortest_distances_of_other_pairs_Å": {"Sc–Sc": 3.78}, "lowest_mixture_of_other_formulas": [{"formula": "Sc2S3", "space_group": "Fddd", "share_of_atoms": 0.556, "formation_energy_eV_per_atom": -2.215, "structure_is_from": "the Materials Project"}, {"formula": "ScI3", "space_group": "R-3", "share_of_atoms": 0.444, "formation_energy_eV_per_atom": -1.437, "structure_is_by_analogy": true}], "energy_above_that_mixture_meV_per_atom": -12}, "notes_on_the_results": {"notes": ["DFT reaches this structure both by itself and after a learned potential has taken the relaxation's first steps. No distortion of lower symmetry was looked for, except any that an order of spins or orbitals brings, so the crystal may be unstable against one.", "Through its 4 S and 2 I, Sc shares edges with 6 Sc, and corners with 2 Sc (Sc–S–Sc 166°).", "The strongest bonds, judged by their lengths, form layers, and the shortest contact between those is I–I at 4.19 Å.", "The formation energy is relative to hcp Sc (ferromagnetic in r²SCAN+rVV10, unlike the real metal; the moments lower that metal by about 40 meV per Sc atom), orthorhombic S₈ and solid I₂.", "No moments survive from a start with parallel spins.", "The band gap is indirect, from Γ to a point near k = (0.17, 0, 0.5). The least direct gap lies at Γ. Here k is in the reciprocal axes of the conventional cell."]}, "run_times": {"relaxation_and_ground_state": ["r²SCAN+rVV10 single point, 3 runs (6 atoms): from 5 s (48 k-points, spin-polarised) to 7 s (36 k-points) on 4 vCPUs, summing to 18 s.", "r²SCAN+rVV10 relaxation, 4 runs (6 atoms): from 10 s (36 k-points, 3 steps) to 21 s (48 k-points, 7 steps) on 4 vCPUs, summing to 65 s.", "r²SCAN+rVV10 single point with band energies, 3 runs (6 atoms, 60 k-points): from 7 s (bands at 55 k-points) to 11 s (bands at 85 k-points) on 4 vCPUs, summing to 28 s.", "r²SCAN+rVV10+SOC single point with band energies (6 atoms, 36 k-points, bands at 14 k-points): 16 s on 4 vCPUs (Intel Xeon Platinum 8259CL).", "r²SCAN+rVV10+SOC single point with band energies (6 atoms, 36 k-points, with a search for the band edges over many further k-points): 7 s on 16 vCPUs (Intel Xeon).", "Together these used 10 vCPU-minutes."]}}